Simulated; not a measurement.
{"formula": "SrGe3S4", "space_group": "Pm", "property": "lattice thermal conductivity", "of": {"temperature_K": 600}, "method": {"name": "the phonons' Boltzmann equation with three-phonon, four-phonon and isotope scattering, and wave-like tunnelling between branches, on forces from r²SCAN", "program": "The DFT code, phono3py 4.13 and FourPhonon 1.3, with our own scripts for the force constants", "known_error": "In our test of r²SCAN near 300 K on 7 crystals with such strongly damped phonons, it was typically a factor of 1.4 from the measured value, and mostly too low."}, "notes": ["The crystal is taken as perfectly ordered, and any mixing of its elements on one kind of site, as in a solid solution, would usually lower the conductivity, and greatly if their masses differ widely.", "The conductivity is a mean over directions, for the perfect lattice as it is at 0 K, whether or not that survives to this temperature.", "The force constants were fitted to the forces in 178 randomly displaced supercells, with Born charges found by perturbation theory with r²SCAN.", "The strongest bonds set the cubic forces' share, which says little of a loosely held atom.", "The carriers' medians are weighted by the heat that each mode carries, and that of the free path needn't be the product of the other two. These medians follow whichever modes still carry the heat, so more scattering can raise them.", "The carriers' speed along a direction is only its part that way, and the figures that name no direction are of the mean.", "Branches are counted from the lowest at each wavevector.", "The phonons' mesh has 1,275 wavevectors, and a listed mode's share of the heat is that of all its equivalent wavevectors together. The modes nearest Γ also stand for the longer waves that the mesh misses, so their shares, and those of the lowest frequencies, depend on the mesh. The four-phonon rates are sampled at random, so the lifetime and share of a mode that is scattered mostly that way can be far off.", "Tunnelling between branches is in the conductivity, and is left out of the shares of the heat and of the medians.", "An element's sites are numbered in the order in which the structure lists them.", "Wavevectors q are in the reciprocal axes of the conventional cell."], "caution": "Some of these results are doubtful; see the notes after them.", "values": {"conductivity_W_per_m_K": 1.0, "conductivity_by_axis_W_per_m_K": {"a": 0.71, "b": 1.6, "c": 0.72}, "isotopically_pure_conductivity_W_per_m_K": 1.0, "conductivity_in_100_nm_grains_W_per_m_K": 0.92, "conductivity_by_axis_within_one_100_nm_grain_W_per_m_K": {"a": 0.64, "b": 1.5, "c": 0.63}, "frequency_below_which_heat_is_carried_in_100_nm_grains_cm-1": {"50%": 60, "90%": 150}, "percent_of_heat_by_the_lowest_three_branches_in_100_nm_grains": 56, "lattice_thermal_diffusivity_mm2_per_s": 0.55, "isochoric_heat_capacity_MJ_per_m3_K": 1.82, "heat_carriers": {"median_free_path_nm": 3.8, "median_speed_km_per_s": 1.9, "median_lifetime_ps": 2.1, "percent_of_heat_capacity_that_carries_half_the_heat": 2.1}, "heat_carriers_along_the_best_direction": {"median_speed_km_per_s": 1.5, "median_lifetime_ps": 1.7, "percent_of_heat_capacity_that_carries_half_the_heat": 2.9}, "heat_carriers_along_the_worst_direction": {"median_speed_km_per_s": 1.5, "median_lifetime_ps": 3.7, "percent_of_heat_capacity_that_carries_half_the_heat": 0.4}, "frequency_below_which_heat_is_carried_cm-1": {"50%": 52, "90%": 145}, "percent_of_heat_by_frequency_cm-1": {"0 to 25": 21, "25 to 50": 27, "50 to 75": 16, "75 to 100": 16, "100 to 125": 7, "125 to 150": 4, "150 to 175": 1, "175 to 200": 0, "200 to 225": 2, "225 to 250": 2, "over 250": 3}, "percent_of_heat_by_branch": {"1": 19, "2": 23, "3": 18, "4": 7, "5": 6, "6": 4, "7 to 24": 24}, "modes_that_carry_the_most_heat": [{"branch": 3, "at": "q = (1/15, 0, 0)", "equivalent_wavevectors": 2, "frequency_cm-1": 19, "speed_km_per_s": 3.6, "lifetime_ps": 22, "percent_of_heat": 2.4}, {"branch": 2, "at": "q = (0, 0, 1/5)", "equivalent_wavevectors": 2, "frequency_cm-1": 17, "speed_km_per_s": 2.8, "lifetime_ps": 23, "percent_of_heat": 1.9}, {"branch": 3, "at": "q = (0, 1/17, 0)", "equivalent_wavevectors": 2, "frequency_cm-1": 24, "speed_km_per_s": 4.2, "lifetime_ps": 12, "percent_of_heat": 1.8}, {"branch": 2, "at": "q = (0, 1/17, 0)", "equivalent_wavevectors": 2, "frequency_cm-1": 14, "speed_km_per_s": 3.0, "lifetime_ps": 24, "percent_of_heat": 1.7}, {"branch": 3, "at": "q = (1/15, 1/17, 0)", "equivalent_wavevectors": 4, "frequency_cm-1": 35, "speed_km_per_s": 4.2, "lifetime_ps": 6.3, "percent_of_heat": 1.6}, {"branch": 3, "at": "q = (0, 0, 1/5)", "equivalent_wavevectors": 2, "frequency_cm-1": 27, "speed_km_per_s": 4.1, "lifetime_ps": 8.4, "percent_of_heat": 1.5}, {"branch": 2, "at": "q = (0, 1/17, 1/5)", "equivalent_wavevectors": 4, "frequency_cm-1": 22, "speed_km_per_s": 2.7, "lifetime_ps": 11, "percent_of_heat": 1.2}, {"branch": 1, "at": "q = (0, 1/17, 1/5)", "equivalent_wavevectors": 4, "frequency_cm-1": 19, "speed_km_per_s": 2.7, "lifetime_ps": 9.5, "percent_of_heat": 1.1}], "heat_capacity_weighted_anharmonic_linewidth_percent_of_frequency": 6.8, "cubic_forces_at_classical_thermal_displacements_percent_of_harmonic": 28, "four_phonon_percent_of_heat_carrying_phonons_scattering": 19, "tunnelling_percent_of_conductivity": 23}, "structure": {"cell": {"a": 4.3, "b": 3.817, "c": 10.921, "beta": 91.49}, "sites": [["Sr", "1a", 0, 0, 0], ["Ge", "1a", 0.1774, 0, 0.5161], ["Ge", "1b", 0.5338, 0.5, 0.7159], ["Ge", "1b", 0.7737, 0.5, 0.2359], ["S", "1a", 0.4273, 0, 0.2316], ["S", "1a", 0.9023, 0, 0.7154], ["S", "1b", 0.4946, 0.5, 0.9287], ["S", "1b", 0.8477, 0.5, 0.4481]], "relaxed_in": "r²SCAN", "starting_structure": "a calculated one from the Open Quantum Materials Database"}, "ground_state": {"method": "r²SCAN", "program": "dft", "energy_above_hull_meV_per_atom": 103, "magnetic_order": "none"}, "notes_on_the_results": {"notes": ["The conductivity would be 22% higher without four-phonon scattering, and 3% lower in the relaxation-time approximation.", "Our own correction for the longest sound waves, which phono3py's mesh samples poorly, gives 8% of the conductivity.", "The grains' walls are taken to scatter every phonon. The conductivity in grains includes 0.24 W/(m K) of tunnelling, which was calculated again with the walls' scattering added to the modes' widths. The values by axis within one grain include tunnelling.", "Tunnelling isn't calculated again for the mean values without four-phonon scattering and with one isotope of each element, but is held at 0.24 W/(m K).", "By the fitted force constants, the lowest optical mode at Γ is 47 cm⁻¹, moving the atoms mostly along a, with 56% of its kinetic energy on Ge (39% on Ge3) and 35% on S (27% on S1); and the lowest mode of the waves that double the cell, at q = (0, 0, 1/2), is 29 cm⁻¹, moving the atoms mostly along a, with 48% of its kinetic energy on Ge (26% on Ge2 and 22% on Ge1), 27% on S (11% on S2) and 25% on Sr. Under 40 cm⁻¹ the fit can be off by tens of cm⁻¹, and can hide a weak instability. A mode can be low because its atoms are heavy, so these shares needn't show which atom is held most loosely.", "At 600 K its phonons are strongly damped. Heat then also shifts their frequencies, which is left out, and can change the value by a third or more.", "A separate calculation of its harmonic spectrum, by frozen waves, found no imaginary mode at its own wavevectors.", "The remaining notes are on the crystal's structure and ground state.", "At its size, the gap in r²SCAN is typically 20 to 40% too narrow, by our tests, and can be under half the real one."]}, "run_times": {"this_property": ["Drawing of randomly displaced supercells: 1 s on 4 vCPUs (AMD EPYC).", "r²SCAN single point, 84 runs: from 5 s (40 atoms, 2×2×2 k-mesh) to 13 s (40 atoms, 12 k-points) on 16 vCPUs (AMD EPYC), summing to 13 min.", "r²SCAN single point, 98 runs: from 12 s (24 atoms, 12 k-points) to 26 s (32 atoms, 12 k-points) on 4 vCPUs (AMD EPYC), summing to 29 min.", "r²SCAN DFPT permittivity and Born charges with their ground state (8 atoms, 120 k-points, 360-point k-mesh for the density and further k-points of its own for the field's response): 70 s on 16 vCPUs (AMD EPYC).", "phono3py and FourPhonon, phonon Boltzmann transport with three-phonon scattering and randomly sampled four-phonon processes, after a fit of force constants to given forces (8 atoms, 1,275 three-phonon q-points): 4.4 min on 16 vCPUs (AMD EPYC).", "Together these used 6.9 vCPU-hours."]}}